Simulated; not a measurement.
{"formula": "Mg5Zn", "space_group": "P4/mmm", "property": "orbital make-up of the electronic states", "method": {"name": "r²SCAN, with Löwdin's projections of the states", "program": "our DFT code", "known_error": "In our tests on 61 crystals, our DFT code and VASP agreed within 0.05 eV on a centre and 1 point on a share nine times in ten, but another choice of orbitals often changes a share by 10 to 60% of itself, and typically moves a centre by 0.1 eV, or by 0.3 for an early metal's d and 0.7 for a metal's p."}, "notes": ["Our DFT code projects the states on free atoms' orbitals, made orthogonal by Löwdin's method, and our own script averages over energy, so counts and shares are approximate.", "A shell's centre is the mean energy of the middle 80% of its filled states, over all its element's atoms, and its marks are the means around their 10% and 90% points. Its count includes its share of the bonds, so a formally empty shell has one too.", "In our tests against measurement (in arXiv:1505.05245 and arXiv:2007.11150), r²SCAN put the d states of Zn and Cd 1.6 to 3.2 eV too high.", "Energies are from the Fermi level, and states are counted down to −17 eV. A shell may have gaps between its marks, so its centre is a mean and needn't be a level. Weight in a distant band can pull a mark far out, and the centre too.", "Densities of states are of both spins, and are converged to about 5%, except beside narrow peaks and in dips. Those at the Fermi level are averaged over about 0.1 eV, so beside a steep edge they take in its tail."], "caution": "Some of these results are doubtful; see the notes after them.", "structure": {"cell": {"a": 3.18, "c": 12.398}, "sites": [["Mg", "1a", 0, 0, 0], ["Mg", "2g", 0, 0, 0.3603], ["Mg", "2h", 0.5, 0.5, 0.1789], ["Zn", "1d", 0.5, 0.5, 0.5]], "relaxed_in": "r²SCAN", "starting_structure": "a calculated one from the Alexandria database"}, "values": {"filled_shells": {"Zn 3d": {"electrons_per_atom": 10.0, "centre_eV": -7.69, "lower_mark_eV": -7.8, "upper_mark_eV": -7.5}}, "states_at_the_fermi_level_per_eV_per_atom": 0.41, "mean_states_per_eV_per_atom_in_ranges_from_the_fermi_level": {"−1.5 to 0 eV": 0.35, "−0.3 to 0 eV": 0.39, "0 to 0.3 eV": 0.4, "0 to 1.5 eV": 0.4}, "shares_at_the_fermi_level_percent": {"the rest": 100}, "states_at_the_fermi_level_per_eV_per_atom_of_its_element": {"Zn 3d": 0.005}}, "ground_state": {"method": "r²SCAN", "program": "our DFT code", "energy_above_hull_meV_per_atom": 32, "magnetic_order": "none"}, "notes_on_the_results": {"notes": ["Within 1.5 eV of the Fermi level the density of states, per eV and atom and averaged over about 0.1 eV, is highest (0.43) at +1.15 eV. Within 1.5 eV of the Fermi level it is lowest (0.33) at −1.05 eV.", "The rest of the states lies in shells that aren't named, such as most elements' outer s, or in no orbital, as between the atoms. At the Fermi level it is so large that the named shells are a poor description. Most metals' empty p shells aren't projected on, so their neighbours' counts and shares take in part of that weight."]}, "run_times": {"this_property": ["Our DFT code, r²SCAN single point with density of states (6 atoms, 363 k-points, 2,646-point k-mesh for the density of states): 25 s on 4 vCPUs (AMD EPYC)."]}}